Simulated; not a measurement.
{"formula": "Hg3CdSe4", "space_group": "Pmn2_1", "property": "surface energy and work function", "of": {"face": "(1 0 0)", "terminations": ["HgCdSe2, with Hg2Se2 at 2.17 Å beneath it as cut", "Hg2Se2, with HgCdSe2 at 2.17 Å beneath it as cut"]}, "method": {"name": "r²SCAN+rVV10 on a slab", "program": "dft", "known_error": "In our r²SCAN tests, work functions were 0.2 eV too low on average and up to 0.7 (37 faces of 16 crystals), and five elements' mean surface energies within 21% of measurement; compounds' are untested."}, "notes": ["The surface stress is rough: in our test on one face of a metal, it went from 0.8 to 1.9 N/m with the mesh and the thickness.", "The cut breaks 5.6 Hg–Se (2.66 Å) and 1.9 Cd–Se (2.64 Å) bonds per nm², for the two new faces together.", "The slab's two sides differ, so its energy and stress are their means, and any pair of numbers is in the order of the terminations.", "The slab is bare and stoichiometric. A learned potential (PET-OMat) chose its cut and starting positions, from which r²SCAN+rVV10 relaxed it, with its middle held. A reconstruction may have been missed, and no other thickness was tried.", "The values leave out spin–orbit coupling."], "caution": "Some of these results are doubtful; see the notes after them.", "structure": {"cell": {"a": 8.668, "b": 7.508, "c": 7.099}, "sites": [["Hg", "2a", 0, 0.1659, 0], ["Hg", "4b", 0.2498, 0.333, 0.4986], ["Cd", "2a", 0, 0.8332, 0.5004], ["Se", "2a", 0, 0.1648, 0.6243], ["Se", "2a", 0, 0.8325, 0.1273], ["Se", "4b", 0.249, 0.6671, 0.6234]], "relaxed_in": "r²SCAN+rVV10", "starting_structure": "a calculated one from the Alexandria database", "slab": {"atoms": 32, "thickness_A": 17.3, "surface_cell": {"a": 7.1, "b": 7.51, "gamma": 90.0}}}, "values": {"mean_surface_energy_J_per_m2": 0.31, "work_function_eV": null, "mean_tensile_surface_stress_averaged_over_directions_N_per_m": 0.2, "outer_atoms_move_out_from_slab_middle_A": [{"Hg": -0.53, "Cd": -0.58, "Se": 0.18}, {"Se": 0.14, "Hg": -0.53}]}, "ground_state": {"method": "r²SCAN+rVV10", "program": "dft", "energy_above_hull_meV_per_atom": 25, "magnetic_order": "none"}, "notes_on_the_results": {"notes": ["The crystal has next to no gap, but the slab has one of 0.61 eV, and its Fermi level is taken at the middle of that. So its levels are unreliable, and aren't given as values.", "The atoms of so soft a crystal can stay where the learned potential left them, with forces under the limit, so the outer atoms' moves are unsure.", "The remaining notes are on the crystal's structure and ground state.", "The ground state's bands, in r²SCAN+rVV10, touch or overlap only slightly, and that functional can close a real gap."]}, "run_times": {"this_property": ["The learned potential PET-OMat, first guess at the structure, which DFT may not use (16 atoms): 16 s on 4 vCPUs (AMD EPYC).", "The learned potential PET-OMat, screening and relaxations of candidate slabs, 3 runs (at most 112 atoms): from 46 s (1 face) to 4.7 min (13 faces) on 16 vCPUs (AMD EPYC), summing to 6.6 min.", "r²SCAN+rVV10 relaxation in a fixed cell, 2 runs (32 atoms, 24 k-points, cell with vacuum): 8 s (6 steps) and 8 s (7 steps) on one H100 GPU.", "r²SCAN+rVV10 relaxation in a fixed cell, 2 runs (32 atoms, 30 k-points, cell with vacuum): 91 s (5 steps) and 3.1 min (7 steps) on 16 vCPUs (AMD EPYC).", "r²SCAN+rVV10 single point, 6 runs: from 2.4 min (16 atoms, 504 k-points) to 5.5 min (16 atoms, 480 k-points) on 4 vCPUs, summing to 21 min.", "r²SCAN+rVV10 single point (32 atoms, 64 k-points, cell with vacuum): 2.0 min on 16 vCPUs (AMD EPYC).", "r²SCAN+rVV10 single point with band energies (32 atoms, 40 k-points, bands at 14 k-points, cell with vacuum): 98 s on 16 vCPUs (AMD EPYC).", "r²SCAN+rVV10 single point with band energies, 4 runs (32 atoms, cell with vacuum): from 84 s (56 k-points, bands at 16 k-points) to 2.7 min (64 k-points, bands at 20 k-points) on 16 vCPUs (AMD EPYC), summing to 8.1 min.", "r²SCAN+rVV10 relaxation in a fixed cell (32 atoms, 30 k-points, cell with vacuum, 5 steps): 78 s on 16 vCPUs (AMD EPYC).", "r²SCAN+rVV10 single point (32 atoms, 56 k-points, cell with vacuum): 63 s on 16 vCPUs (AMD EPYC).", "Together these used 8.2 vCPU-hours and 16 s of an H100.", "These runs were for 5 cuts of its faces together."]}}